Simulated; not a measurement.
{"material": "amorphous Zn₀.₆Dy₀.₄O₀.₈₇N₀.₂₂ on Ge", "family": "amorphous insulators on silicon, germanium and other cubic channels", "design": {"channel": "Ge", "host": "Zn", "guest": "Dy", "share": 0.4, "nitrogen": 0.2}, "what": "one cell of amorphous Zn₀.₆Dy₀.₄O₀.₈₇N₀.₂₂", "formula": "Dy22Zn33N12O48", "method": "Quenched from the melt with the learned potential PET-MAD, which also gave the vibrations, and relaxed with its cell in r²SCAN (our DFT code). The gap with vibrations is from one snapshot, so its difference from the gap at rest is noisy. A gap is at Γ. It passes over one filled level for every 20 anions, and up to as many empty ones that are spread over fewer than ten atoms. The optical permittivity is from r²SCAN in VASP.", "check_against_measurements": {"summary": "This method failed its check, against internal photoemission from one group on 12 channels and photoemission from seven groups on silicon. Between channels, a change in the insulator's conduction edge over the channel's valence edge was 0.68 eV off (root mean square), where 0.5 was allowed and predicting no change gives 0.70. A change of insulator was 0.69 eV off for electrons, against 0.64, and 0.87 for holes, against 0.92. Without silica, both were about twice as far off as predicting no change. Against internal photoemission, the conduction edges of insulators other than silica lay 0.5 eV too low on silicon, on average, and 0.5 eV too high on germanium. Barriers for holes were 0.7 eV too high on average, and Al₂O₃'s and HfO₂'s on silicon 0.9 to 2.3 eV too high. Nine of the alloy channels weren't compared, SiGe among them. The channel's gap, which the barrier for electrons subtracts, is unchecked, as are the density, the permittivity and the bonds.", "properties": {}}, "known_limit": "Where our DFT code holds a lanthanide's 4f shell in the core, it uses pslibrary's PAW files with an added f projector. That projector was set by agreement with VASP, so a repeat in VASP isn't wholly independent.", "caveats": ["The learned potential treated Dy as Y. DFT has Dy with its 4f shell in the core, so the edges leave out any 4f levels.", "By our own rule, a cell is partly crystallised if its cations' strongest Bragg peak is over half a perfect crystal's. Glassy ones have 0.15 to 0.4 of it, and some lie between.", "The hybrid's gaps of these glasses can miss those of real films by about 2 eV either way. Silica's is 9.9 eV against a measured 8.9 (Afanas'ev and Stesmans, 2000)."], "quench_ps": 13.8, "partly_crystallised": false, "density_g_cm3": 6.762, "optical_permittivity_zz": 4.341, "gap_ev": {"r2scan": 1.885, "hse06": 2.815, "dielectric_dependent_pbe0": 3.381, "dielectric_dependent_pbe0_with_vibrations": 3.202}, "cations": {"Dy": {"anions_around": 6.045, "median_bond_angstrom": 2.299}, "Zn": {"anions_around": 3.515, "median_bond_angstrom": 1.967}}, "largest_force_left_ev_angstrom": 0.037, "structure_from_learned_potential": {"lattice_angstrom": [[11.792, 0.0, 0.0], [0.0, 11.792, 0.0], [0.0, 0.0, 11.792]], "sites_fractional": [["Zn", 0.9691, 0.2067, 0.627], ["Dy", 0.521, 0.0566, 0.7511], ["Dy", 0.1164, 0.4735, 0.8901], ["Dy", 0.1672, 0.1687, 0.8011], ["Zn", 0.0818, 0.4184, 0.6375], ["O", 0.8891, 0.5072, 0.3697], ["O", 0.8049, 0.3665, 0.2107], ["O", 0.4781, 0.6559, 0.1523], ["Zn", 0.3569, 0.753, 0.3466], ["Zn", 0.5784, 0.9526, 0.2557], ["O", 0.1076, 0.6495, 0.4927], ["O", 0.1778, 0.1681, 0.9872], ["Dy", 0.0332, 0.683, 0.0744], ["O", 0.2821, 0.1735, 0.3342], ["O", 0.608, 0.7605, 0.9897], ["O", 0.3596, 0.8742, 0.9875], ["O", 0.3596, 0.5678, 0.3581], ["O", 0.3288, 0.0634, 0.8052], ["O", 0.1559, 0.5403, 0.7085], ["Dy", 0.336, 0.0601, 0.9944], ["O", 0.8766, 0.7659, 0.4338], ["Zn", 0.2083, 0.8425, 0.5444], ["Dy", 0.0273, 0.6832, 0.7017], ["Dy", 0.5177, 0.8303, 0.5788], ["Zn", 0.7614, 0.8643, 0.377], ["Zn", 0.8265, 0.5321, 0.2186], ["Zn", 0.5154, 0.8692, 0.922], ["N", 0.9545, 0.4115, 0.9829], ["Zn", 0.5203, 0.5455, 0.2805], ["Dy", 0.2764, 0.5735, 0.1616], ["O", 0.672, 0.6216, 0.8212], ["Zn", 0.3743, 0.3631, 0.926], ["Zn", 0.3028, 0.8885, 0.7722], ["O", 0.7739, 0.4189, 0.7844], ["O", 0.8438, 0.9756, 0.9962], ["N", 0.7232, 0.891, 0.225], ["N", 0.9637, 0.3501, 0.5462], ["Zn", 0.1154, 0.2694, 0.4691], ["O", 0.2645, 0.3376, 0.8132], ["Zn", 0.7631, 0.7078, 0.7171], ["O", 0.084, 0.5859, 0.2185], ["Dy", 0.6077, 0.5183, 0.6788], ["O", 0.0177, 0.8698, 0.131], ["Dy", 0.4026, 0.3385, 0.684], ["Zn", 0.6811, 0.062, 0.4759], ["N", 0.9277, 0.0468, 0.6137], ["O", 0.1801, 0.5947, 0.0061], ["O", 0.988, 0.6272, 0.8782], ["N", 0.8839, 0.8217, 0.7313], ["Zn", 0.5488, 0.1468, 0.0851], ["Dy", 0.1569, 0.2217, 0.1937], ["O", 0.6996, 0.9936, 0.7876], ["Zn", 0.0282, 0.9348, 0.7236], ["O", 0.2075, 0.4166, 0.4905], ["O", 0.399, 0.2545, 0.5202], ["O", 0.5393, 0.041, 0.9518], ["Dy", 0.32, 0.0954, 0.5011], ["Zn", 0.8176, 0.9028, 0.6035], ["O", 0.3883, 0.4799, 0.0351], ["Zn", 0.0441, 0.0172, 0.5052], ["O", 0.8016, 0.1924, 0.8471], ["O", 0.2169, 0.0288, 0.156], ["Zn", 0.8592, 0.9073, 0.1479], ["N", 0.6841, 0.9133, 0.512], ["N", 0.1641, 0.838, 0.7001], ["Zn", 0.8238, 0.8956, 0.8593], ["Zn", 0.9148, 0.3087, 0.1003], ["O", 0.4352, 0.4965, 0.6001], ["Dy", 0.3572, 0.3679, 0.3804], ["Zn", 0.7223, 0.0811, 0.9539], ["Dy", 0.5273, 0.5877, 0.9592], ["N", 0.4319, 0.892, 0.2853], ["O", 0.4673, 0.8578, 0.7599], ["O", 0.9836, 0.1677, 0.1369], ["Zn", 0.8505, 0.4309, 0.6397], ["O", 0.8735, 0.5966, 0.6335], ["O", 0.415, 0.234, 0.0283], ["Dy", 0.6492, 0.316, 0.8728], ["Zn", 0.8146, 0.0913, 0.7251], ["Dy", 0.2816, 0.5873, 0.5523], ["Zn", 0.0329, 0.78, 0.4225], ["O", 0.6391, 0.6813, 0.592], ["N", 0.524, 0.3752, 0.2589], ["O", 0.8409, 0.6452, 0.1002], ["Zn", 0.3889, 0.8156, 0.136], ["O", 0.5177, 0.1093, 0.2386], ["N", 0.1308, 0.9168, 0.4138], ["O", 0.044, 0.0382, 0.8457], ["O", 0.2458, 0.7575, 0.2127], ["O", 0.1572, 0.1516, 0.5781], ["O", 0.4566, 0.0076, 0.5796], ["O", 0.676, 0.6042, 0.3011], ["Dy", 0.8212, 0.5473, 0.9266], ["Dy", 0.0708, 0.5003, 0.372], ["Dy", 0.0376, 0.0363, 0.0261], ["Zn", 0.5848, 0.2372, 0.3249], ["N", 0.6969, 0.2088, 0.4364], ["O", 0.3519, 0.7597, 0.515], ["O", 0.0383, 0.2992, 0.7608], ["O", 0.7095, 0.4341, 0.5396], ["N", 0.5665, 0.2406, 0.7141], ["O", 0.6798, 0.2281, 0.0402], ["O", 0.6614, 0.476, 0.0163], ["Dy", 0.7711, 0.6135, 0.4678], ["Dy", 0.8504, 0.3229, 0.3896], ["O", 0.5022, 0.4412, 0.8279], ["Zn", 0.3542, 0.0366, 0.2617], ["Dy", 0.6679, 0.723, 0.1541], ["Zn", 0.9113, 0.3071, 0.8673], ["Zn", 0.4098, 0.352, 0.1428], ["Zn", 0.6536, 0.3675, 0.1425], ["Zn", 0.6391, 0.2727, 0.5749], ["Zn", 0.1547, 0.8951, 0.244], ["O", 0.2559, 0.3839, 0.218], ["O", 0.0427, 0.3038, 0.328]]}, "structure_after_r2scan": {"lattice_angstrom": [[11.508, 0.179, 0.145], [0.179, 12.126, -0.463], [0.145, -0.463, 11.758]], "sites_fractional": [["Zn", 0.9808, 0.2099, 0.6167], ["Dy", 0.5106, 0.0551, 0.7615], ["Dy", 0.1171, 0.4805, 0.8829], ["Dy", 0.1673, 0.1756, 0.7917], ["Zn", 0.0962, 0.418, 0.6331], ["O", 0.9042, 0.5091, 0.3673], ["O", 0.8051, 0.3704, 0.2096], ["O", 0.4753, 0.6109, 0.1661], ["Zn", 0.3336, 0.8181, 0.3347], ["Zn", 0.5738, 0.9418, 0.2424], ["O", 0.1103, 0.6354, 0.5016], ["O", 0.1935, 0.2079, 0.9867], ["Dy", 0.0405, 0.6808, 0.0854], ["O", 0.2783, 0.186, 0.3472], ["O", 0.5251, 0.7535, 0.0213], ["O", 0.3188, 0.8683, 0.9513], ["O", 0.3576, 0.5484, 0.3701], ["O", 0.3215, 0.0643, 0.8052], ["O", 0.166, 0.5424, 0.7117], ["Dy", 0.3138, 0.0485, 0.9907], ["O", 0.8924, 0.7696, 0.4404], ["Zn", 0.2032, 0.8446, 0.5367], ["Dy", 0.0368, 0.6827, 0.7006], ["Dy", 0.5239, 0.8352, 0.5698], ["Zn", 0.772, 0.8461, 0.3622], ["Zn", 0.833, 0.5302, 0.2218], ["Zn", 0.5024, 0.856, 0.9104], ["N", 0.9542, 0.4256, 0.982], ["Zn", 0.5263, 0.5332, 0.3014], ["Dy", 0.2865, 0.5684, 0.1808], ["O", 0.6721, 0.6425, 0.8396], ["Zn", 0.2998, 0.322, 0.9701], ["Zn", 0.2947, 0.8793, 0.7836], ["O", 0.771, 0.4295, 0.78], ["O", 0.8291, 0.9863, 0.0004], ["N", 0.7129, 0.8585, 0.2167], ["N", 0.9726, 0.3478, 0.5441], ["Zn", 0.129, 0.2603, 0.4612], ["O", 0.2615, 0.3434, 0.8168], ["Zn", 0.7645, 0.719, 0.7336], ["O", 0.0882, 0.6158, 0.2513], ["Dy", 0.618, 0.5334, 0.6772], ["O", 0.0055, 0.865, 0.1186], ["Dy", 0.4014, 0.3612, 0.6946], ["Zn", 0.7022, 0.0561, 0.4668], ["N", 0.9488, 0.0526, 0.6159], ["O", 0.1902, 0.5755, 0.0219], ["O", 0.9944, 0.6352, 0.8874], ["N", 0.8892, 0.83, 0.7288], ["Zn", 0.5462, 0.1254, 0.0864], ["Dy", 0.1611, 0.2235, 0.1886], ["O", 0.6998, 0.0139, 0.7983], ["Zn", 0.0348, 0.9401, 0.7266], ["O", 0.2165, 0.4125, 0.5017], ["O", 0.4323, 0.2584, 0.5214], ["O", 0.5076, 0.0232, 0.9587], ["Dy", 0.3391, 0.1089, 0.5044], ["Zn", 0.8261, 0.8774, 0.5892], ["O", 0.3917, 0.432, 0.036], ["Zn", 0.0268, 0.9826, 0.4878], ["O", 0.807, 0.2048, 0.834], ["O", 0.1795, 0.0331, 0.1403], ["Zn", 0.8405, 0.8903, 0.1301], ["N", 0.6944, 0.9126, 0.5011], ["N", 0.1669, 0.8317, 0.6916], ["Zn", 0.8177, 0.9101, 0.8542], ["Zn", 0.9247, 0.324, 0.0915], ["O", 0.4448, 0.5037, 0.5991], ["Dy", 0.3676, 0.3645, 0.3903], ["Zn", 0.7374, 0.1106, 0.947], ["Dy", 0.5028, 0.5681, 0.9689], ["N", 0.4104, 0.922, 0.2446], ["O", 0.4733, 0.8605, 0.7501], ["O", 0.9829, 0.1845, 0.1223], ["Zn", 0.859, 0.437, 0.6384], ["O", 0.8747, 0.6015, 0.6467], ["O", 0.3764, 0.1818, 0.1199], ["Dy", 0.6456, 0.3273, 0.8629], ["Zn", 0.8129, 0.0884, 0.711], ["Dy", 0.296, 0.6003, 0.5435], ["Zn", 0.0539, 0.7343, 0.384], ["O", 0.6469, 0.6939, 0.6022], ["N", 0.5353, 0.367, 0.2666], ["O", 0.8429, 0.6402, 0.1087], ["Zn", 0.3757, 0.8196, 0.1014], ["O", 0.5615, 0.104, 0.2457], ["N", 0.1296, 0.8901, 0.3956], ["O", 0.0654, 0.041, 0.8575], ["O", 0.2478, 0.7593, 0.1911], ["O", 0.182, 0.1724, 0.5902], ["O", 0.4653, 0.0096, 0.5808], ["O", 0.6766, 0.6103, 0.3133], ["Dy", 0.8227, 0.5565, 0.9261], ["Dy", 0.0904, 0.4816, 0.369], ["Dy", 0.0187, 0.0318, 0.0318], ["Zn", 0.607, 0.2388, 0.3293], ["N", 0.71, 0.2046, 0.4491], ["O", 0.3599, 0.7704, 0.487], ["O", 0.0407, 0.3086, 0.7563], ["O", 0.7264, 0.4533, 0.5283], ["N", 0.5476, 0.2341, 0.7292], ["O", 0.6437, 0.2344, 0.0231], ["O", 0.66, 0.4874, 0.0214], ["Dy", 0.7861, 0.6197, 0.474], ["Dy", 0.846, 0.3357, 0.3974], ["O", 0.5127, 0.4576, 0.814], ["Zn", 0.3759, 0.0783, 0.248], ["Dy", 0.6522, 0.6932, 0.1548], ["Zn", 0.9112, 0.3199, 0.8624], ["Zn", 0.4185, 0.3354, 0.1547], ["Zn", 0.6552, 0.3718, 0.1378], ["Zn", 0.6081, 0.2345, 0.5794], ["Zn", 0.1485, 0.904, 0.2264], ["O", 0.2449, 0.3925, 0.2357], ["O", 0.0432, 0.2992, 0.3282]]}, "run_times": ["r²SCAN and HSE06 on the channel's crystal in our DFT code (8 atoms): 44 s on 16 vCPUs (Intel Xeon).", "melt, quench and vibrations of the glass with PET-MAD, 6 runs (115 atoms): 954 to 3,146 s each on 4 vCPUs (AMD EPYC, Intel Xeon).", "r²SCAN relaxation of the glass in our DFT code, 6 runs (115 atoms): 404 to 1,862 s each on 16 vCPUs (Intel Xeon).", "levels of the glass in our DFT code, once with HSE06 and twice with dielectric-dependent PBE0, 6 runs (115 atoms): 347 to 795 s each on 16 vCPUs (AMD EPYC, Intel Xeon).", "melt and quench of the insulator on the channel with PET-MAD, 10 runs (249 atoms): 669 to 1,585 s each on 16 vCPUs (AMD EPYC, Intel Xeon).", "r²SCAN relaxation of the stack in our DFT code, 10 runs (249 atoms): 342 to 769 s each on 16 vCPUs (AMD EPYC, Intel Xeon)."]}